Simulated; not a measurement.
{"material": "RuAl(110) on PdSi(011) (MnP structure)", "family": "metal films on ceramics with which they would react", "design": {"metal": "RuAl(110)", "substrate": "PdSi(011)"}, "interface": "RuAl(110) on PdSi(011) (MnP structure)", "metal_structure": "caesium chloride", "model": "A clean film on a clean face, at 0 K. It is strained to a common cell with at least six of its atoms to a layer, and never to a smaller one or a multiple of that, even where the two lattices match, so it usually meets the face at many different sites. The work of adhesion is the work to part them, or twice the metal's surface energy if that is less. The contact angle follows from it by the Young–Dupré equation.", "method": "r²SCAN+rVV10 with PAW at 450 eV, in the DFT code. The learned potential PET-MAD searched for the face's reconstruction and the film's placing, and DFT relaxed the lowest that it found, with the ceramic's lower half held and the film's outer layers rigid. There is no dipole correction. Each material's crystal and surface energy, and an insulator's band edges, were calculated once beforehand, and aren't among this design's timed runs.", "check_against_measurements": {"summary": "This method failed its check. On 45 pairs that would react, changes in the work of adhesion were 1.3 J/m² from those of liquid drops, mostly read at second hand, where 0.45 was allowed and predicting none gives 0.94. Under half of the large changes had the right sign. The drops' works were divided by 0.78, for temperature. A real drop lies on the products of its reaction, while this film lies on the unreacted crystal. The angle was not scored, and the height and any barrier are unchecked.", "properties": {}}, "known_limit": "The work to part is the strained film's, while the metal's surface energy is the unstrained one. The contact angle, the cap on the work of adhesion and any interface energy therefore mix the two, and may be biased where the strain changes the film's area by over 5%, as it does in this cell. The size of that bias wasn't calculated.", "warnings": ["The film is perfectly ordered, and none of its elements is let gather at a face. Its contact angle is only formal."], "work_of_adhesion_J_per_m2": 3.1, "work_to_part_J_per_m2": 3.1, "work_to_part_before_sides_relax_J_per_m2": 3.52, "work_to_part_by_PET_MAD_J_per_m2": 2.53, "given_back_as_sides_relax_J_per_m2": {"film": 0.24, "ceramic": 0.19}, "contact_angle_degrees": 82, "metal_surface_energy_J_per_m2": 2.7, "ceramic_surface_energy_mean_of_both_faces_J_per_m2": 1.44, "first_layer_above_highest_ceramic_atom_angstrom": 1.84, "first_layer_to_nearest_ceramic_atom": {"Al–Si": {"least_angstrom": 2.41, "mean_angstrom": 2.86, "film_atoms": 10, "film_atoms_near_the_least": 5, "near_means_within_angstrom": 0.35}, "Al–Pd": {"least_angstrom": 2.82, "mean_angstrom": 3.13, "film_atoms": 10, "film_atoms_near_the_least": 6, "near_means_within_angstrom": 0.35}, "Ru–Si": {"least_angstrom": 2.26, "mean_angstrom": 2.42, "film_atoms": 10, "film_atoms_near_the_least": 10, "near_means_within_angstrom": 0.35}, "Ru–Pd": {"least_angstrom": 2.79, "mean_angstrom": 2.98, "film_atoms": 10, "film_atoms_near_the_least": 9, "near_means_within_angstrom": 0.35}}, "in_the_top_angstrom_of_a_cell_of_the_bare_face": "2 Si and 2 Pd", "area_angstrom2": 117.5, "film_principal_strains": [0.0008, -0.0634], "angle_as_laid_between_film_shortest_in_plane_bond_and_face_shortest_repeat_degrees": 56.5, "k_mesh": [5, 1, 1], "crystals": ["PdSi is indexed in Pnma, with a = 5.577 Å, b = 3.423 Å, c = 6.132 Å, as DFT relaxed it. It started from the Crystallography Open Database's entry 1527349, which PET-MAD relaxed first.", "RuAl is indexed in Pm-3m, with a = 2.977 Å, as DFT relaxed it. It started from the Crystallography Open Database's entry 1527371, which PET-MAD relaxed first."], "structure_relaxed_by_PET_MAD": {"cell_angstrom": [[5.577, 0.0, 0.0], [0.0, 21.068, 0.0], [0.0, 0.0, 26.999]], "elements": ["Si", "Si", "Si", "Si", "Si", "Si", "Pd", "Pd", "Pd", "Pd", "Pd", "Pd", "Pd", "Pd", "Pd", "Pd", "Pd", "Pd", "Si", "Si", "Si", "Si", "Si", "Si", "Si", "Si", "Si", "Si", "Si", "Si", "Pd", "Pd", "Pd", "Pd", "Pd", "Pd", "Pd", "Pd", "Pd", "Pd", "Pd", "Pd", "Si", "Si", "Si", "Si", "Si", "Si", "Si", "Si", "Si", "Si", "Si", "Si", "Pd", "Pd", "Pd", "Pd", "Pd", "Pd", "Pd", "Pd", "Pd", "Pd", "Pd", "Pd", "Si", "Si", "Si", "Si", "Si", "Si", "Al", "Al", "Al", "Al", "Al", "Al", "Al", "Al", "Al", "Al", "Ru", "Ru", "Ru", "Ru", "Ru", "Ru", "Ru", "Ru", "Ru", "Ru", "Al", "Al", "Al", "Al", "Al", "Al", "Al", "Al", "Al", "Al", "Ru", "Ru", "Ru", "Ru", "Ru", "Ru", "Ru", "Ru", "Ru", "Ru", "Al", "Al", "Al", "Al", "Al", "Al", "Al", "Al", "Al", "Al", "Ru", "Ru", "Ru", "Ru", "Ru", "Ru", "Ru", "Ru", "Ru", "Ru", "Al", "Al", "Al", "Al", "Al", "Al", "Al", "Al", "Al", "Al", "Ru", "Ru", "Ru", "Ru", "Ru", "Ru", "Ru", "Ru", "Ru", "Ru"], "positions_angstrom": [[4.635, 6.199, 5.5], [4.635, 13.222, 5.5], [4.635, 20.245, 5.5], [3.731, 2.688, 5.5], [3.731, 9.711, 5.5], [3.731, 16.734, 5.5], [5.573, 1.294, 6.296], [5.573, 8.316, 6.296], [5.573, 15.339, 6.296], [2.793, 4.805, 6.297], [2.793, 11.828, 6.297], [2.793, 18.851, 6.297], [5.515, 4.104, 6.508], [5.515, 11.127, 6.508], [5.515, 18.15, 6.508], [2.851, 0.593, 6.507], [2.851, 7.616, 6.507], [2.851, 14.638, 6.507], [0.992, 6.2, 7.184], [0.992, 13.223, 7.184], [0.992, 20.246, 7.184], [1.798, 2.689, 7.184], [1.798, 9.712, 7.184], [1.798, 16.735, 7.184], [4.572, 0.63, 8.362], [4.572, 7.652, 8.362], [4.572, 14.675, 8.362], [3.793, 4.141, 8.362], [3.793, 11.164, 8.362], [3.793, 18.186, 8.362], [0.02, 2.733, 9.105], [0.02, 9.756, 9.105], [0.02, 16.779, 9.105], [2.768, 6.244, 9.105], [2.768, 13.267, 9.105], [2.768, 20.29, 9.105], [5.565, 5.621, 9.375], [5.573, 12.652, 9.493], [5.557, 19.655, 9.492], [2.799, 2.097, 9.401], [2.795, 9.13, 9.456], [2.805, 16.159, 9.491], [0.995, 0.683, 10.147], [0.964, 7.71, 10.277], [1.013, 14.746, 10.321], [1.804, 4.209, 10.113], [1.81, 11.226, 10.334], [1.772, 18.246, 10.252], [4.581, 2.216, 11.24], [4.613, 9.186, 11.39], [4.655, 16.361, 11.4], [3.781, 5.704, 11.281], [3.759, 12.755, 11.41], [3.748, 19.826, 11.33], [0.041, 4.32, 11.88], [0.026, 11.308, 12.149], [0.054, 18.464, 12.408], [2.699, 0.855, 12.014], [2.769, 7.742, 12.023], [2.794, 14.886, 12.243], [-0.093, 0.206, 12.199], [-0.011, 7.026, 12.482], [-0.02, 14.3, 12.506], [2.814, 3.564, 12.159], [2.839, 10.624, 12.585], [2.884, 17.814, 12.322], [0.768, 2.377, 13.065], [1.023, 9.09, 13.164], [1.194, 16.436, 13.226], [1.937, 5.533, 13.082], [1.684, 12.748, 13.2], [1.795, 20.1, 13.182], [4.271, 23.12, 15.055], [4.226, 18.874, 14.957], [4.243, 14.652, 15.047], [4.298, 10.465, 14.991], [4.254, 27.342, 15.017], [7.13, 23.076, 15.307], [7.032, 18.78, 15.231], [7.039, 14.644, 15.172], [7.055, 10.534, 15.202], [7.006, 27.416, 15.299], [5.68, 25.154, 14.807], [5.698, 20.955, 14.951], [5.531, 16.757, 15.084], [5.642, 12.597, 14.978], [5.599, 8.387, 15.118], [2.854, 25.307, 14.985], [2.936, 20.975, 15.023], [2.844, 16.707, 15.002], [2.953, 12.55, 15.073], [2.845, 8.443, 14.87], [4.283, 25.217, 17.148], [4.29, 20.987, 17.217], [4.231, 16.765, 17.283], [4.286, 12.573, 17.276], [4.229, 8.372, 17.24], [7.048, 25.22, 17.167], [7.066, 20.985, 17.188], [7.044, 16.77, 17.203], [7.044, 12.569, 17.194], [7.064, 8.373, 17.198], [5.66, 23.104, 17.242], [5.638, 18.882, 17.246], [5.646, 14.675, 17.253], [5.645, 10.469, 17.251], [5.63, 27.321, 17.274], [2.909, 23.116, 17.282], [2.883, 18.88, 17.242], [2.867, 14.658, 17.254], [2.88, 10.474, 17.248], [2.884, 27.323, 17.247], [4.264, 23.101, 19.394], [4.264, 18.887, 19.394], [4.264, 14.674, 19.394], [4.264, 10.46, 19.394], [4.264, 27.315, 19.394], [7.052, 23.101, 19.394], [7.052, 18.887, 19.394], [7.052, 14.674, 19.394], [7.052, 10.46, 19.394], [7.052, 27.315, 19.394], [5.658, 25.208, 19.394], [5.658, 20.994, 19.394], [5.658, 16.78, 19.394], [5.658, 12.567, 19.394], [5.658, 8.353, 19.394], [2.87, 25.208, 19.394], [2.87, 20.994, 19.394], [2.87, 16.78, 19.394], [2.87, 12.567, 19.394], [2.87, 8.353, 19.394], [4.264, 25.208, 21.499], [4.264, 20.994, 21.499], [4.264, 16.78, 21.499], [4.264, 12.567, 21.499], [4.264, 8.353, 21.499], [7.052, 25.208, 21.499], [7.052, 20.994, 21.499], [7.052, 16.78, 21.499], [7.052, 12.567, 21.499], [7.052, 8.353, 21.499], [5.658, 23.101, 21.499], [5.658, 18.887, 21.499], [5.658, 14.674, 21.499], [5.658, 10.46, 21.499], [5.658, 27.315, 21.499], [2.87, 23.101, 21.499], [2.87, 18.887, 21.499], [2.87, 14.674, 21.499], [2.87, 10.46, 21.499], [2.87, 27.315, 21.499]]}, "structure_relaxed_by_DFT": {"cell_angstrom": [[5.577, 0.0, 0.0], [0.0, 21.068, 0.0], [0.0, 0.0, 26.999]], "elements": ["Si", "Si", "Si", "Si", "Si", "Si", "Pd", "Pd", "Pd", "Pd", "Pd", "Pd", "Pd", "Pd", "Pd", "Pd", "Pd", "Pd", "Si", "Si", "Si", "Si", "Si", "Si", "Si", "Si", "Si", "Si", "Si", "Si", "Pd", "Pd", "Pd", "Pd", "Pd", "Pd", "Pd", "Pd", "Pd", "Pd", "Pd", "Pd", "Si", "Si", "Si", "Si", "Si", "Si", "Si", "Si", "Si", "Si", "Si", "Si", "Pd", "Pd", "Pd", "Pd", "Pd", "Pd", "Pd", "Pd", "Pd", "Pd", "Pd", "Pd", "Si", "Si", "Si", "Si", "Si", "Si", "Al", "Al", "Al", "Al", "Al", "Al", "Al", "Al", "Al", "Al", "Ru", "Ru", "Ru", "Ru", "Ru", "Ru", "Ru", "Ru", "Ru", "Ru", "Al", "Al", "Al", "Al", "Al", "Al", "Al", "Al", "Al", "Al", "Ru", "Ru", "Ru", "Ru", "Ru", "Ru", "Ru", "Ru", "Ru", "Ru", "Al", "Al", "Al", "Al", "Al", "Al", "Al", "Al", "Al", "Al", "Ru", "Ru", "Ru", "Ru", "Ru", "Ru", "Ru", "Ru", "Ru", "Ru", "Al", "Al", "Al", "Al", "Al", "Al", "Al", "Al", "Al", "Al", "Ru", "Ru", "Ru", "Ru", "Ru", "Ru", "Ru", "Ru", "Ru", "Ru"], "positions_angstrom": [[4.635, 6.199, 5.5], [4.635, 13.222, 5.5], [4.635, 20.245, 5.5], [3.731, 2.688, 5.5], [3.731, 9.711, 5.5], [3.731, 16.734, 5.5], [5.573, 1.294, 6.296], [5.573, 8.316, 6.296], [5.573, 15.339, 6.296], [2.793, 4.805, 6.297], [2.793, 11.828, 6.297], [2.793, 18.851, 6.297], [5.515, 4.104, 6.508], [5.515, 11.127, 6.508], [5.515, 18.15, 6.508], [2.851, 0.593, 6.507], [2.851, 7.616, 6.507], [2.851, 14.638, 6.507], [0.992, 6.2, 7.184], [0.992, 13.223, 7.184], [0.992, 20.246, 7.184], [1.798, 2.689, 7.184], [1.798, 9.712, 7.184], [1.798, 16.735, 7.184], [4.572, 0.63, 8.362], [4.572, 7.652, 8.362], [4.572, 14.675, 8.362], [3.793, 4.141, 8.362], [3.793, 11.164, 8.362], [3.793, 18.186, 8.362], [0.02, 2.733, 9.105], [0.02, 9.756, 9.105], [0.02, 16.779, 9.105], [2.768, 6.244, 9.105], [2.768, 13.267, 9.105], [2.768, 20.29, 9.105], [5.559, 5.629, 9.368], [5.57, 12.655, 9.45], [5.555, 19.653, 9.433], [2.797, 2.096, 9.385], [2.796, 9.137, 9.431], [2.807, 16.154, 9.451], [0.994, 0.672, 10.17], [0.973, 7.713, 10.266], [1.028, 14.737, 10.3], [1.792, 4.206, 10.12], [1.802, 11.228, 10.318], [1.76, 18.236, 10.246], [4.563, 2.226, 11.244], [4.594, 9.198, 11.403], [4.621, 16.356, 11.405], [3.773, 5.716, 11.311], [3.786, 12.773, 11.416], [3.73, 19.847, 11.321], [0.031, 4.34, 11.896], [0.026, 11.315, 12.126], [0.06, 18.443, 12.298], [2.661, 0.868, 12.043], [2.767, 7.754, 12.033], [2.802, 14.875, 12.285], [-0.16, 0.211, 12.214], [-0.013, 7.052, 12.443], [-0.017, 14.302, 12.452], [2.815, 3.565, 12.158], [2.838, 10.651, 12.534], [2.887, 17.852, 12.322], [0.775, 2.381, 13.02], [1.01, 9.115, 13.13], [1.187, 16.448, 13.187], [1.896, 5.525, 13.066], [1.681, 12.747, 13.169], [1.713, 20.108, 13.159], [4.279, 23.117, 15.012], [4.257, 18.86, 14.944], [4.255, 14.646, 14.998], [4.304, 10.442, 14.933], [4.277, 27.339, 14.947], [7.158, 23.068, 15.269], [7.054, 18.761, 15.205], [7.057, 14.635, 15.122], [7.067, 10.533, 15.169], [7.015, 27.41, 15.282], [5.686, 25.14, 14.782], [5.713, 20.947, 14.973], [5.549, 16.741, 15.073], [5.638, 12.592, 14.934], [5.623, 8.394, 15.108], [2.867, 25.308, 14.978], [2.964, 20.952, 14.963], [2.873, 16.705, 14.952], [2.972, 12.542, 15.042], [2.85, 8.429, 14.816], [4.3, 25.204, 17.13], [4.295, 20.98, 17.196], [4.241, 16.758, 17.259], [4.302, 12.567, 17.25], [4.234, 8.363, 17.211], [7.053, 25.211, 17.147], [7.092, 20.982, 17.166], [7.065, 16.764, 17.179], [7.051, 12.56, 17.167], [7.085, 8.359, 17.182], [5.672, 23.088, 17.198], [5.654, 18.878, 17.205], [5.658, 14.673, 17.196], [5.652, 10.449, 17.203], [5.636, 27.316, 17.238], [2.925, 23.112, 17.244], [2.905, 18.878, 17.198], [2.884, 14.647, 17.195], [2.897, 10.471, 17.197], [2.906, 27.305, 17.202], [4.276, 23.096, 19.345], [4.276, 18.882, 19.345], [4.276, 14.668, 19.345], [4.276, 10.455, 19.345], [4.276, 27.309, 19.345], [7.064, 23.096, 19.345], [7.064, 18.882, 19.345], [7.064, 14.668, 19.345], [7.064, 10.455, 19.345], [7.064, 27.309, 19.345], [5.67, 25.203, 19.345], [5.67, 20.989, 19.345], [5.67, 16.775, 19.345], [5.67, 12.562, 19.345], [5.67, 8.348, 19.345], [2.882, 25.203, 19.345], [2.882, 20.989, 19.345], [2.882, 16.775, 19.345], [2.882, 12.562, 19.345], [2.882, 8.348, 19.345], [4.276, 25.203, 21.45], [4.276, 20.989, 21.45], [4.276, 16.775, 21.45], [4.276, 12.562, 21.45], [4.276, 8.348, 21.45], [7.064, 25.203, 21.45], [7.064, 20.989, 21.45], [7.064, 16.775, 21.45], [7.064, 12.562, 21.45], [7.064, 8.348, 21.45], [5.67, 23.096, 21.45], [5.67, 18.882, 21.45], [5.67, 14.668, 21.45], [5.67, 10.455, 21.45], [5.67, 27.309, 21.45], [2.882, 23.096, 21.45], [2.882, 18.882, 21.45], [2.882, 14.668, 21.45], [2.882, 10.455, 21.45], [2.882, 27.309, 21.45]]}, "notes_on_the_results": {"warnings": ["The ceramic itself would cleave for less than the work of adhesion, at 2.87 J/m².", "By PET-MAD's energies of known phases, these two would react, by 0.18 eV an atom. This is their contact before any new phase has grown."]}, "run_times": ["search of a film's placings with PET-MAD (152 atoms): 184 s on 16 vCPUs (AMD EPYC).", "r²SCAN+rVV10 relaxation of a slab, 5 runs (72 to 152 atoms): 66 to 465 s each on 16 vCPUs (AMD EPYC, Intel Xeon)."]}